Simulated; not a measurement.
{"formula": "CaAu2Sb2", "space_group": "P2_1/m", "property": "plasma frequency and Fermi velocity", "method": {"name": "r²SCAN+rVV10", "program": "The DFT code and BoltzTraP2 26.3.1", "known_error": "In our tests on 28 metals, its plasma frequencies missed the measured ones by 13% in the median and were mostly too high, most of all in the magnets Fe and FeSn, at 1.7 and 2.6 times the measured."}, "notes": ["BoltzTraP2 interpolated the bands from 1696 irreducible k-points. The sums over the Fermi surface are at 300 K, without spin–orbit coupling. The plasma frequency is Drude's, unscreened. All electrons are taken to have one mean free path λ, which isn't calculated. Correlations that make electrons heavier are left out."], "structure": {"cell": {"a": 4.708, "b": 4.577, "c": 11.552, "beta": 92.3}, "sites": [["Ca", "2e", 0.2367, 0.25, 0.2661], ["Au", "2e", 0.443, 0.25, 0.8417], ["Au", "2e", 0.654, 0.25, 0.4692], ["Sb", "2e", 0.181, 0.25, 0.6344], ["Sb", "2e", 0.8, 0.25, 0.0251]], "relaxed_in": "r²SCAN+rVV10", "starting_structure": "a calculated one from the Alexandria database"}, "values": {"plasma_frequency_eV": 2.98, "rms_fermi_velocity_1e5_m_per_s": 6.92, "resistivity_times_mean_free_path_1e-16_ohm_m2": 41.1, "lowest_plasma_frequency_eV": 1.66, "highest_plasma_frequency_eV": 3.97, "resistivity_times_mean_free_path_along_best_axis_1e-16_ohm_m2": 24.6, "resistivity_times_mean_free_path_along_worst_axis_1e-16_ohm_m2": 97.7}, "ground_state": {"method": "r²SCAN+rVV10", "program": "dft", "energy_above_hull_meV_per_atom": 62, "magnetic_order": "none"}, "notes_on_the_results": {"notes": ["The plasma frequency is 3.97 eV along b, 2.86 at 13° from a and 1.66 at 13° from the normal to the ab plane, with a root mean square of 2.98. On their own k-mesh, these sums have 0.18 states per eV and atom at the Fermi level.", "The resistivity times λ is 24.6 × 10⁻¹⁶ Ω m² along b, 45.2 at 9° from a and 97.7 at 9° from the normal to the ab plane, with a harmonic mean of 41.1."]}, "run_times": {"this_property": ["r²SCAN+rVV10 single point with band energies, 8 runs (10 atoms, 196 k-points): from 12 s (bands at 88 k-points) to 32 s (bands at 848 k-points) on 16 vCPUs (AMD EPYC), summing to 3.5 min.", "BoltzTraP2, band interpolation and Boltzmann transport, 4 runs (10 atoms, 5 bands): from 3 s (88 irreducible k-points) to 12 s (1,696 irreducible k-points) on 4 vCPUs (AMD EPYC), summing to 23 s.", "Together these used 57 vCPU-minutes."]}}